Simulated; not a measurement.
{"formula": "BiSc6S4", "space_group": "Cmcm", "property": "electric field gradients and quadrupole couplings", "method": {"name": "r²SCAN", "program": "dft", "known_error": "In our tests on 74 crystals, 83 quadrupole couplings of various elements lay typically 10% from the measured ones, and within 25% four times in five, though small ones can be far off."}, "notes": ["The gradients are for atoms at rest. Vzz is the tensor's principal value of largest size. A coupling is the size of eQVzz/h, for the isotope's tabulated quadrupole moment Q (Stone, IAEA, INDC(NDS)-0833, 2021, and for Bi arXiv:2503.19488). A site's number counts its element's sites in the structure's order. The gradients are calculated with harder PAW data than usual, which can change the gradients at elements other than Bi by about a tenth.", "Spin–orbit coupling is left out, which can move the gradients at and beside Bi. In our tests it moved some heavy elements' by next to nothing, and Bi's in Bi₂Se₃ by over half."], "caution": "Some of these results are doubtful; see the notes after them.", "structure": {"cell": {"a": 3.808, "b": 12.109, "c": 18.783}, "sites": [["Bi", "4c", 0, 0.1655, 0.25], ["Sc", "4a", 0, 0, 0], ["Sc", "4c", 0, 0.8523, 0.25], ["Sc", "8f", 0, 0.274, 0.0825], ["Sc", "8f", 0, 0.4644, 0.6578], ["S", "8f", 0, 0.0942, 0.6218], ["S", "8f", 0, 0.3625, 0.5414]], "relaxed_in": "r²SCAN", "starting_structure": "a calculated one from the Alexandria database"}, "values": {"sites": {"Bi": {"Vzz_1e21_V_per_m2": -27.1, "asymmetry": 0.61, "Vzz_axis": "along a", "isotope": "209Bi", "quadrupole_coupling_size_MHz": 276, "highest_NQR_line_MHz": 44.7}, "Sc1": {"Vzz_1e21_V_per_m2": -2.29, "asymmetry": 0.35, "isotope": "45Sc", "quadrupole_coupling_size_MHz": 12.2, "highest_NQR_line_MHz": 2.58}, "Sc2": {"Vzz_1e21_V_per_m2": 2.34, "asymmetry": 0.11, "isotope": "45Sc", "quadrupole_coupling_size_MHz": 12.5, "highest_NQR_line_MHz": 2.67}, "Sc3": {"Vzz_1e21_V_per_m2": 1.18, "asymmetry": 0.17, "isotope": "45Sc", "quadrupole_coupling_size_MHz": 6.26, "highest_NQR_line_MHz": 1.34}, "Sc4": {"Vzz_1e21_V_per_m2": -1.95, "asymmetry": 0.24, "isotope": "45Sc", "quadrupole_coupling_size_MHz": 10.3, "highest_NQR_line_MHz": 2.21}, "S1": {"Vzz_1e21_V_per_m2": 1.22, "asymmetry": 0.76, "isotope": "33S", "quadrupole_coupling_size_MHz": 2.04, "highest_NQR_line_MHz": 1.11}, "S2": {"Vzz_1e21_V_per_m2": 1.38, "asymmetry": 0.91, "isotope": "33S", "quadrupole_coupling_size_MHz": 2.31, "highest_NQR_line_MHz": 1.31}}}, "ground_state": {"method": "r²SCAN", "program": "dft", "energy_above_hull_meV_per_atom": 17, "magnetic_order": "none"}, "notes_on_the_results": {"notes": ["By Löwdin's projections, Bi's p orbital along the axis of Vzz holds 1.36 electrons, and the two across it 1.35 each on average. These counts move charge from anions to cations, so they compare only between sites with like neighbours, and to about 0.03 electron. In our tests an imbalance of under 0.2 electron followed the gradient poorly.", "At Sc1, Sc2, Sc3, Sc4, S1 and S2, a coarser mesh of k-points may change the gradient by up to a quarter, or by 0.04 × 10²¹ V/m² where it is small.", "Where the asymmetry is near 1, Vzz's sign and axis say little."]}, "run_times": {"this_property": ["r²SCAN single point with electric field gradients, 2 runs (22 atoms, 800 eV cutoff): 50 s (216 k-points) and 91 s (432 k-points) on 16 vCPUs (AMD EPYC).", "r²SCAN single point (22 atoms, 216 k-points): 27 s on 16 vCPUs (AMD EPYC).", "Together these used 45 vCPU-minutes."]}}